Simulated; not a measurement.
{"formula": "Nd3CBr5", "space_group": "P-1", "property": "Bader charges", "method": {"name": "r²SCAN+rVV10, with Bader's analysis of the density", "program": "our DFT code", "known_error": "In our tests on ten compounds of lanthanides with 4f in the core, our DFT code's charge on the lanthanide was 0.03 to 0.08 e higher than VASP's, and no other element's differed by more."}, "notes": ["Sites are numbered by element in the order of the structure's list, and are given only where an element's atoms differ by 0.05 e or more.", "A Bader charge is not an oxidation state: in a salt it's usually smaller, and in an alloy it also counts how the atoms share the space.", "Our own script averages the atoms' charges, and gives any maximum of the density on a bond between two like atoms of a non-metal or metalloid to those atoms.", "The remaining notes are on the crystal's structure and ground state.", "Nd is calculated as trivalent, with its 4f electrons held in the core, so their moment and levels are left out. Its PAW file is pslibrary's, regenerated with an added f projector that was set by agreement with VASP.", "Nd is really divalent in salts such as its diiodide, but is held trivalent here. So this crystal may really lie above a mixture that holds Nd²⁺."], "caution": "The crystal's structure or ground state is in some doubt; see the notes after the results.", "structure": {"cell": {"a": 7.519, "b": 8.983, "c": 9.057, "alpha": 108.2, "beta": 97.65, "gamma": 106.08}, "sites": [["Nd", "2i", 0.0248, 0.2143, 0.4158], ["Nd", "2i", 0.1115, 0.5415, 0.2642], ["Nd", "2i", 0.3996, 0.658, 0.7043], ["C", "2i", 0.0941, 0.5346, 0.5463], ["Br", "2i", 0.0951, 0.8742, 0.3181], ["Br", "2i", 0.1688, 0.2211, 0.1308], ["Br", "2i", 0.2634, 0.5865, 0.9705], ["Br", "2i", 0.3608, 0.9806, 0.785], ["Br", "2i", 0.4538, 0.3147, 0.5886]], "relaxed_in": "r²SCAN+rVV10", "starting_structure": "a guess, made by putting other elements into another crystal's structure, and relaxing or resizing it with learned potentials"}, "values": {"mean_charges_e": {"Nd": 1.72, "C": -1.46, "Br": -0.74}, "charges_of_unlike_sites_e": {"Nd1": 1.66, "Nd2": 1.65, "Nd3": 1.83, "Br1": -0.74, "Br2": -0.74, "Br3": -0.74, "Br4": -0.7, "Br5": -0.77}, "mean_basin_volumes_Å3": {"Nd": 20.6, "C": 15.3, "Br": 38.3}}, "ground_state": {"method": "r²SCAN+rVV10", "program": "our DFT code", "energy_above_hull_meV_per_atom": 0, "magnetic_order_without_4f_moments": "none"}, "notes_on_the_results": {"notes": ["The remaining notes are on the crystal's structure and ground state.", "Learned potentials relaxed some other structures of this formula and put them higher, and DFT didn't calculate them, so one may still be lower.", "At its size, the gap in r²SCAN+rVV10 is typically 20 to 40% too narrow, by our tests, and can be under half the real one."]}, "run_times": {"this_property": ["Our DFT code, r²SCAN+rVV10 single point with Bader charges (18 atoms, 80 k-points): 14 s on 16 vCPUs (AMD EPYC)."]}}